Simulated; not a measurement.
{"material": "amorphous SiO₂/largely crystalline HfO₂ with an oxide layer of 75% Mg and 25% Ge", "family": "dipole layers between amorphous silica and largely crystalline hafnia", "design": {"dopant": "Ge", "codopant": "Mg", "share": 75}, "added_cations_1e14_per_cm2": {"Ge": 1.81, "Mg": 5.44}, "method": "Learned potentials made this structure. NEP89 quenched the two films, and PET-MAD relaxed them, and then, with every mass set to 25 u, melted the middle of the stack at 5000 K, held it at 3200 K for 4.5 ps, cooled it to 1400 K in 9 ps and then to 100 K, and relaxed it. r²SCAN at 500 eV (PAW, Γ point, dipole correction) then relaxed it for up to 12 steps, towards 0.12 eV/Å. Atoms tagged 0 stayed where the potentials put them, and those tagged 2 moved as one body. The undoped stacks' and crystalline oxides' values were calculated beforehand in the DFT code, with the same PAW files. A threshold shift is the vacuum step of a blank, which is the same stack with a layer of HfO₂, less this stack's.", "check_against_measurements": "This method missed its check: for six elements, differences between mean shifts were 0.32 V off, where 0.25 was allowed and predicting no change gives 0.44. That supports a large change's direction, and not its size. The other quantities are unchecked. No measured shift was compared for Ge.", "limits": "There is no silicon channel, gate metal or fixed charge, and the layer was put at the interface by hand. The potentials have no explicit long-range electrostatics. PET-MAD's energies favour large dipoles more than r²SCAN's do, so it probably exaggerates differences between layers. The slab's free faces can set its gap. The melt's height is fixed by an assumed volume for each oxide, which the added thickness mostly repeats.", "note": "This is one small glass. Its step scatters from glass to glass by 0.6 to 1.2 V, depending on the layer, so only the mean of many is a prediction. A state's shares are as the DFT code divides it among the atoms, and another division would give other shares.", "zero_of_the_shifts": "The blank only adds HfO₂ to HfO₂, which should shift nothing, yet its vacuum step lies 0.26 ± 0.05 V from that of the stack with no layer, for an unknown cause. So the zero of these shifts is unsure by about that much, and those from the blank were mostly more negative than the measured ones.", "threshold_shift_of_all_cells_V": {"mean": -0.305, "standard_error": 0.086, "cells": 127, "mean_from_the_stack_with_no_layer": -0.042}, "r2SCAN": {"vacuum_step_hafnia_less_silica_eV": -0.576, "slab_gap_eV": 3.95, "highest_filled_state_shares": {"O": 0.94, "Si": 0.0, "Hf": 0.05, "Mg": 0.0, "Ge": 0.0}, "lowest_empty_state_shares": {"O": 0.61, "Si": 0.08, "Hf": 0.06, "Mg": 0.16, "Ge": 0.09}, "threshold_shift_V": -0.441, "largest_force_left_eV_per_angstrom": 0.087, "dopants": {"Ge": {"effective_coordination_number": 3.88, "oxygen_bond_angstrom": 1.754, "share_of_its_oxygens_on_Si": 0.12, "share_of_its_oxygens_on_Hf": 0.5}, "Mg": {"effective_coordination_number": 3.83, "oxygen_bond_angstrom": 1.995, "share_of_its_oxygens_on_Si": 0.31, "share_of_its_oxygens_on_Hf": 0.5}}, "Si_O_Si_bridges": 45, "oxygens_on_one_Si": 6, "O_O_bonds": 0}, "structure_from_the_learned_potentials": {"cell_angstrom": [10.5, 10.5, 29.0], "elements": "O Si O O O Si Si Si Si O O Si O O O O Si O O O O O O Si O Si O O O O O Si O O O O Si O O Si O O Si O Si Si O O O Si Si Si Si O Si Si O Si O O O Si Si O O O O O O O O O O Hf O O O Hf Hf Hf O O O Hf O O O O Hf Hf Hf Hf O Hf Hf O O O O O Hf Hf O O O Hf Hf Hf O O O O O O O Hf O O O O O O O Hf O O Hf Hf Hf O O Hf O O O O Hf O O O O O O Hf Mg Ge Mg O O O O O O O O Mg Mg O Mg O Ge Mg", "tags": "100111011111110000011000110101110111101010111000010100011101000001110001222211122121211111112122112221212221222211121112211212122111221122112212111111111111111111", "positions_angstrom": [[2.967, 8.792, 11.906], [4.524, 10.298, 6.159], [1.972, 4.996, 6.705], [3.215, 0.07, 9.96], [1.408, 3.999, 10.459], [3.439, 2.563, 12.501], [3.104, 3.962, 7.275], [10.064, 6.23, 12.557], [6.31, 7.876, 10.637], [0.797, 8.82, 10.367], [8.535, 5.931, 12.98], [10.434, 10.021, 11.06], [3.674, 0.951, 12.253], [7.242, 4.454, 11.198], [4.598, 0.019, 7.797], [3.506, 0.895, 5.496], [0.924, 6.164, 7.17], [7.426, 4.479, 6.552], [9.435, 8.549, 8.869], [0.319, 4.819, 12.656], [7.389, 8.774, 11.449], [1.912, 10.171, 7.101], [0.801, 6.593, 8.739], [9.848, 1.529, 6.503], [0.277, 7.141, 13.693], [7.516, 4.672, 12.799], [3.828, 8.836, 5.935], [7.922, 0.787, 12.452], [4.62, 3.964, 6.608], [2.011, 4.952, 15.733], [3.024, 6.079, 11.13], [10.473, 7.589, 9.698], [3.237, 8.404, 8.454], [3.86, 3.545, 11.242], [6.36, 5.03, 13.828], [3.538, 7.174, 13.683], [2.785, 10.373, 11.488], [7.57, 10.186, 7.752], [8.014, 3.22, 13.398], [2.565, 8.672, 6.979], [9.686, 9.415, 12.403], [9.697, 3.078, 6.91], [8.96, 1.956, 12.959], [5.251, 7.274, 11.704], [3.682, 7.274, 12.069], [2.15, 1.126, 6.379], [9.974, 0.565, 7.816], [9.91, 5.659, 6.786], [6.497, 2.114, 7.139], [2.939, 4.583, 10.351], [7.138, 0.727, 6.569], [8.012, 9.664, 12.69], [8.919, 4.444, 7.258], [8.658, 4.427, 8.877], [4.135, 9.626, 9.082], [7.256, 4.966, 9.661], [5.442, 8.944, 9.756], [0.709, 3.486, 11.85], [6.092, 4.233, 8.754], [1.213, 0.294, 11.695], [2.488, 2.455, 7.275], [8.942, 10.105, 8.634], [6.124, 3.7, 7.211], [1.508, 7.546, 6.496], [8.492, 1.073, 5.724], [6.975, 6.617, 9.787], [9.27, 0.175, 10.149], [9.979, 6.752, 10.999], [3.309, 4.565, 8.74], [6.03, 0.002, 5.623], [0.724, 1.404, 5.646], [1.848, 2.759, 12.716], [3.63, 2.708, 21.686], [5.381, 3.824, 21.967], [0.134, 5.235, 21.486], [5.374, 5.195, 23.436], [5.425, 9.178, 19.842], [7.195, 10.245, 19.322], [7.164, 5.384, 19.248], [7.133, 1.242, 23.077], [7.131, 10.485, 21.495], [5.242, 2.021, 16.242], [1.88, 10.445, 23.449], [5.247, 2.735, 18.09], [7.128, 7.959, 21.678], [0.03, 4.17, 17.796], [1.862, 9.563, 19.741], [0.531, 9.81, 17.482], [1.855, 8.173, 17.939], [3.812, 0.013, 19.382], [0.046, 5.67, 19.242], [1.757, 3.02, 17.982], [3.619, 5.235, 21.486], [9.013, 2.783, 18.194], [8.884, 3.823, 21.97], [8.877, 5.198, 23.437], [0.489, 1.834, 18.903], [5.381, 6.568, 19.573], [8.886, 10.446, 23.447], [5.381, 10.446, 23.45], [5.378, 9.076, 21.977], [3.584, 5.495, 19.487], [3.628, 10.484, 21.493], [3.624, 6.637, 17.628], [0.133, 2.708, 21.688], [3.624, 6.486, 23.071], [1.881, 3.826, 21.974], [10.451, 10.483, 19.34], [0.132, 10.486, 21.489], [0.127, 7.96, 21.681], [5.384, 2.388, 23.497], [1.873, 7.639, 23.501], [5.672, 1.133, 19.181], [9.257, 1.608, 16.657], [7.144, 3.636, 17.944], [3.632, 1.239, 23.077], [5.264, 4.044, 19.809], [8.602, 1.159, 19.295], [5.26, 7.82, 15.782], [1.884, 2.388, 23.504], [5.379, 7.636, 23.499], [0.439, 6.838, 17.459], [6.787, 6.432, 17.444], [7.126, 6.489, 23.066], [9.908, 1.393, 14.096], [7.124, 5.234, 21.482], [5.443, 7.856, 17.985], [8.879, 9.076, 21.973], [0.133, 1.237, 23.077], [8.896, 4.057, 19.872], [1.9, 6.784, 19.541], [0.379, 0.768, 15.774], [7.135, 2.709, 21.683], [8.874, 7.638, 23.498], [8.794, 6.506, 19.352], [1.913, 4.154, 19.799], [1.877, 9.076, 21.974], [3.626, 7.959, 21.687], [3.728, 9.216, 17.858], [3.568, 4.122, 17.838], [1.878, 5.196, 23.448], [8.882, 2.389, 23.504], [8.912, 9.227, 19.844], [0.127, 6.49, 23.071], [0.872, 8.956, 13.465], [3.742, 8.412, 15.016], [6.359, 6.211, 15.47], [6.729, 9.433, 17.521], [3.303, 1.736, 18.591], [4.398, 10.013, 14.847], [9.895, 2.544, 11.717], [1.583, 10.204, 14.628], [5.056, 4.873, 15.908], [4.162, 2.742, 13.891], [1.884, 1.972, 16.221], [0.891, 6.505, 15.541], [5.67, 3.397, 14.818], [7.53, 9.252, 14.131], [6.297, 9.679, 15.558], [2.278, 7.945, 15.851], [3.508, 5.282, 16.429], [3.578, 1.284, 15.241]]}, "structure_after_r2SCAN": {"cell_angstrom": [10.5, 10.5, 29.0], "elements": "O Si O O O Si Si Si Si O O Si O O O O Si O O O O O O Si O Si O O O O O Si O O O O Si O O Si O O Si O Si Si O O O Si Si Si Si O Si Si O Si O O O Si Si O O O O O O O O O O Hf O O O Hf Hf Hf O O O Hf O O O O Hf Hf Hf Hf O Hf Hf O O O O O Hf Hf O O O Hf Hf Hf O O O O O O O Hf O O O O O O O Hf O O Hf Hf Hf O O Hf O O O O Hf O O O O O O Hf Mg Ge Mg O O O O O O O O Mg Mg O Mg O Ge Mg", "tags": "100111011111110000011000110101110111101010111000010100011101000001110001222211122121211111112122112221212221222211121112211212122111221122112212111111111111111111", "positions_angstrom": [[3.071, 8.817, 11.757], [4.524, 10.298, 6.159], [1.972, 4.996, 6.705], [3.215, 0.118, 9.904], [1.317, 4.023, 10.368], [3.29, 2.582, 12.463], [3.104, 3.962, 7.275], [9.882, 6.185, 12.489], [6.29, 7.84, 10.609], [0.747, 8.698, 10.471], [8.366, 5.899, 12.974], [10.412, 9.96, 11.091], [3.61, 0.988, 12.212], [7.173, 4.424, 11.162], [4.598, 0.019, 7.797], [3.506, 0.895, 5.496], [0.924, 6.164, 7.17], [7.426, 4.479, 6.552], [9.435, 8.549, 8.869], [0.143, 4.779, 12.559], [7.368, 8.716, 11.437], [1.912, 10.171, 7.101], [0.801, 6.593, 8.739], [9.848, 1.529, 6.503], [0.094, 7.091, 13.614], [7.388, 4.613, 12.767], [3.828, 8.836, 5.935], [7.806, 0.761, 12.313], [4.62, 3.964, 6.608], [1.982, 4.959, 15.317], [2.93, 6.108, 11.016], [10.416, 7.542, 9.702], [3.237, 8.404, 8.454], [3.754, 3.578, 11.238], [6.194, 4.896, 13.779], [3.404, 7.116, 13.537], [2.764, 10.386, 11.428], [7.57, 10.186, 7.752], [7.94, 3.176, 13.326], [2.565, 8.672, 6.979], [9.638, 9.419, 12.442], [9.697, 3.078, 6.91], [8.855, 1.928, 12.802], [5.22, 7.182, 11.628], [3.638, 7.266, 11.947], [2.15, 1.126, 6.379], [9.974, 0.565, 7.816], [9.91, 5.659, 6.786], [6.497, 2.114, 7.139], [2.856, 4.599, 10.316], [7.138, 0.727, 6.569], [7.953, 9.662, 12.651], [8.919, 4.444, 7.258], [8.658, 4.427, 8.877], [4.135, 9.626, 9.082], [7.25, 4.966, 9.645], [5.44, 8.933, 9.743], [0.574, 3.477, 11.723], [6.092, 4.233, 8.754], [1.194, 0.287, 11.595], [2.488, 2.455, 7.275], [8.942, 10.105, 8.634], [6.124, 3.7, 7.211], [1.508, 7.546, 6.496], [8.492, 1.073, 5.724], [6.978, 6.61, 9.739], [9.273, 0.129, 10.153], [9.791, 6.68, 10.926], [3.309, 4.565, 8.74], [6.03, 0.002, 5.623], [0.724, 1.404, 5.646], [1.69, 2.733, 12.596], [3.395, 2.612, 21.518], [5.145, 3.728, 21.8], [-0.102, 5.138, 21.318], [5.139, 5.099, 23.268], [5.179, 9.07, 19.671], [6.948, 10.155, 19.162], [6.942, 5.287, 19.101], [6.898, 1.145, 22.909], [6.896, 10.388, 21.327], [5.068, 1.815, 16.123], [1.644, 10.349, 23.281], [5.002, 2.649, 17.922], [6.893, 7.862, 21.51], [-0.153, 4.11, 17.643], [1.622, 9.457, 19.542], [0.303, 9.774, 17.274], [1.633, 8.111, 17.744], [3.587, -0.09, 19.219], [-0.159, 5.588, 19.095], [1.52, 2.899, 17.94], [3.384, 5.139, 21.318], [8.786, 2.736, 18.013], [8.649, 3.727, 21.802], [8.642, 5.102, 23.269], [0.211, 1.749, 18.83], [5.133, 6.474, 19.416], [8.651, 10.349, 23.279], [5.146, 10.35, 23.282], [5.143, 8.98, 21.809], [3.353, 5.424, 19.322], [3.392, 10.388, 21.325], [3.391, 6.552, 17.412], [-0.102, 2.612, 21.52], [3.389, 6.39, 22.903], [1.646, 3.729, 21.806], [10.203, 10.377, 19.165], [-0.103, 10.39, 21.321], [-0.108, 7.864, 21.513], [5.149, 2.292, 23.329], [1.638, 7.542, 23.333], [5.43, 1.037, 19.01], [9.114, 1.718, 16.396], [6.911, 3.549, 17.793], [3.397, 1.143, 22.909], [5.026, 3.949, 19.634], [8.354, 1.021, 18.947], [5.075, 7.68, 15.649], [1.648, 2.292, 23.336], [5.143, 7.54, 23.331], [0.249, 6.759, 17.263], [6.61, 6.37, 17.339], [6.89, 6.392, 22.898], [9.816, 1.32, 13.897], [6.888, 5.138, 21.314], [5.219, 7.764, 17.837], [8.644, 8.98, 21.805], [-0.102, 1.141, 22.909], [8.669, 3.959, 19.706], [1.692, 6.714, 19.36], [0.217, 0.798, 15.634], [6.9, 2.613, 21.515], [8.639, 7.542, 23.33], [8.59, 6.403, 19.208], [1.677, 4.083, 19.669], [1.641, 8.98, 21.806], [3.391, 7.863, 21.519], [3.506, 9.137, 17.668], [3.274, 4.041, 17.683], [1.642, 5.1, 23.28], [8.647, 2.293, 23.336], [8.673, 9.146, 19.686], [-0.108, 6.394, 22.903], [0.763, 8.878, 13.668], [3.596, 8.313, 14.876], [6.194, 6.063, 15.41], [6.507, 9.331, 17.377], [3.077, 1.649, 18.485], [4.264, 9.9, 14.679], [9.763, 2.536, 11.553], [1.562, 10.364, 14.483], [4.967, 4.669, 15.964], [3.931, 2.754, 13.891], [1.684, 1.996, 16.124], [0.722, 6.369, 15.386], [5.517, 3.244, 14.766], [7.451, 9.29, 14.095], [6.115, 9.659, 15.441], [2.012, 7.974, 15.59], [3.355, 5.148, 16.248], [3.299, 1.122, 15.049]]}, "run_times": ["melt and quench of 2 cells with the learned potential PET-MAD, 64 runs (162 atoms): 1,965 to 5,062 s each on 4 vCPUs (AMD EPYC, Intel Xeon).", "r²SCAN relaxation, 128 runs (162 atoms): 95 to 1,274 s each on 16 vCPUs (AMD EPYC, Intel Xeon).", "HSE06 single point, 3 runs (162 atoms): 422 to 584 s each on 16 vCPUs (AMD EPYC)."]}